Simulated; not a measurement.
{"formula": "InGa2Sb3", "space_group": "Cc", "property": "point defect", "of": {"defect": "Sb on Ga's site", "site": ["Ga", "4a", 0.0002, 0.4168, -0.0002]}, "method": {"name": "HSE06 supercell at one k-point, with the atoms held where r²SCAN+rVV10 left them after a search in PBEsol, and corrected for its size", "program": "VASP 6.6.1, with our DFT code for the band gap and the permittivities, and pydefect 0.10.1 for the correction", "known_error": "This sort of defect wasn't checked systematically, but donors' levels deeper than 0.1 eV were 0.3 eV from measured ones on average, and anion vacancies' 0.5 eV."}, "notes": ["Charges from +2 to −4 were calculated, in a supercell of 48 atoms whose images lie 11.7 Å apart. There, at one mean-value k-point, away from Γ, VASP relaxed 32 defect structures with PBEsol, and then, with r²SCAN+rVV10, the best at each charge that the defect held. A relaxation stops, often at its first step in the second functional, once it is predicted to gain under 4 meV more in the first or 8 meV in the second, and that gain is counted. One that runs out of steps may have up to 50 meV left. The size correction (after Kumagai and Oba) uses a static permittivity of 14.4 to 15.1 by axis, from our DFT code's perturbation theory with r²SCAN. That functional gives this crystal a direct gap of only 0.32 eV, so the permittivity is a rough one, from a coarse k-mesh that avoids the points of high symmetry. Of two sites it is on the one that is lowest at a charge of +2, by 0.03 eV in PBEsol. Its other charges were started only there, and on another site its levels may differ.", "Only the nearest neighbours are listed, so longer bonds may be left out.", "The remaining notes are on the crystal's structure and ground state.", "The ground state's two gaps alone don't show whether spin–orbit coupling has inverted the bands.", "With spin–orbit coupling a gap in r²SCAN+rVV10 is usually too narrow, unless the bands are inverted, so it needn't be nearer the real one than the gap without."], "caution": "Some of these results are doubtful; see the notes after them.", "values": {"host_band_gap_eV": 0.64, "stable_charges": [2, 1, 0], "further_charges_may_be_stable": true, "transition_levels": [{"charges": "+2/+1", "above_valence_band_eV": 0.49, "below_conduction_band_eV": 0.15}, {"charges": "+1/0", "above_valence_band_eV": null, "below_conduction_band_eV": null}]}, "structure": {"cell": {"a": 7.64, "b": 13.249, "c": 7.629, "beta": 109.3}, "sites": [["In", "4a", 0, 0.0855, 0], ["Ga", "4a", 0.0002, 0.4168, -0.0002], ["Ga", "4a", 0.4995, 0.246, 0.9993], ["Sb", "4a", 0.3652, 0.4079, 0.1119], ["Sb", "4a", 0.3684, 0.2412, 0.6294], ["Sb", "4a", 0.3898, 0.0817, 0.1312]], "relaxed_in": "r²SCAN+rVV10", "starting_structure": "a calculated one from the Alexandria database"}, "ground_state": {"method": "r²SCAN+rVV10", "program": "our DFT code", "energy_above_hull_meV_per_atom": 7, "magnetic_order": "none"}, "notes_on_the_results": {"notes": ["VASP then ran HSE06 on three of the defect's structures and on the perfect cell, with the atoms held. Those are the states that were stable in r²SCAN or might become so, and the hybrid hasn't tested any other charge. The valence-band top is the perfect cell's highest level, moved by r²SCAN's step from its k-point to the true top, and the gap of 0.6 eV is HSE06's by our DFT code. These values leave out spin–orbit coupling, which narrows the ground state's gap by 0.22 eV.", "As the Fermi level rises through the gap, the defect's charge goes from +2 to +1, then 0. (+2/+1) lies 0.49 eV above the valence-band top and 0.15 eV below the conduction-band bottom. (+1/0) isn't settled: at a charge of 0, a further electron may well be held like the one before it, but this method can't show by how much. It isn't known whether the defect can turn negative.", "Counting from the valence-band top, the study from r²SCAN+rVV10's energies, in the same gap, has (+2/+1) at 0.35 eV; (+1/0) at 0.59 eV.", "At a charge of +2, it has 4 Sb at 2.82 to 2.86 Å, where Ga had 4 Sb at 2.65 Å. At a charge of +1, with one unpaired electron and 79% of the atoms' spin on five Sb, it has 4 Sb at 2.88 to 2.91 Å, where Ga had 4 Sb at 2.65 Å.", "These further numbers aren't settled. By HSE06's own states, at +2, +1 and 0, (+1/0) lies 0.10 eV inside the conduction band.", "The remaining notes are on the crystal's structure and ground state.", "In r²SCAN+rVV10, a gap as narrow as this crystal's is often half the real one, or less."]}, "run_times": {"this_property": ["Our DFT code, r²SCAN single point, 2 runs (12 atoms): 6 s (3×3×3 k-mesh) and 38 s (5×5×5 k-mesh) on 4 vCPUs.", "Our DFT code, r²SCAN single point with band energies, 4 runs (12 atoms, 4×4×4 k-mesh): from 13 s (bands at 4 k-points) to 68 s (bands at 94 k-points) on 4 vCPUs, summing to 1.9 min.", "Our DFT code, HSE06 single point with band energies (12 atoms, 36 k-points, bands at 1 k-point): 3.6 min on 16 vCPUs (Intel Xeon).", "Our DFT code, r²SCAN DFPT permittivity and Born charges with their ground state (12 atoms, 3×3×3 k-mesh): 8.5 min on 4 vCPUs (AMD EPYC 9R45).", "Our DFT code, r²SCAN DFPT Γ-point phonons with their ground state (12 atoms, 3×3×3 k-mesh): 3.0 min on one H100 GPU.", "pydefect, finite-size charge corrections, 41 runs: 2 to 3 s each on 4 vCPUs (AMD EPYC), summing to 95 s.", "Its runs, timed or not, include those on the perfect crystal, and the semilocal search for the defect's structures."]}}